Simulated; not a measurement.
{"formula": "SrCa3Ru2O8", "space_group": "Iba2", "property": "Bader charges", "method": {"name": "r²SCAN, with Bader's analysis of the density", "program": "our DFT code", "known_error": "In our tests on over 100 crystals, our DFT code's and VASP's mean charges of an element differed by 0.01 e in the median, and by about 0.3 e at most, in perchlorates, where our DFT code's match a calculation with all the electrons."}, "notes": ["Sites are numbered by element in the order of the structure's list, and are given only where an element's atoms differ by 0.05 e or more.", "A Bader charge is not an oxidation state: in a salt it's usually smaller, and in an alloy it also counts how the atoms share the space.", "Our own script averages the atoms' charges, and gives any maximum of the density on a bond between two like atoms of a non-metal or metalloid to those atoms.", "Electrons between the atoms, as in an electride, count as an atom's unless the density has a maximum there.", "The remaining notes are on the crystal's structure and ground state.", "Without a U, r²SCAN can turn an insulating oxide or halide with moments into a metal.", "r²SCAN can give a metal moments that are too large, or that the real one lacks, and can choose the wrong order."], "caution": "The crystal's structure or ground state is in some doubt; see the notes after the results.", "structure": {"cell": {"a": 5.328, "b": 5.328, "c": 25.18}, "sites": [["Sr", "4a", 0, 0, 0], ["Ca", "4a", 0, 0, 0.1526], ["Ca", "4b", 0, 0.5, 0.2487], ["Ca", "4b", 0, 0.5, 0.3999], ["Ru", "4a", 0, 0, 0.3238], ["Ru", "4b", 0, 0.5, 0.0781], ["O", "4a", 0, 0, 0.2423], ["O", "4a", 0, 0, 0.4047], ["O", "4b", 0, 0.5, 0.1594], ["O", "4b", 0, 0.5, 0.4936], ["O", "8c", 0.1852, 0.3148, 0.3242], ["O", "8c", 0.1937, 0.1937, 0.5795]], "relaxed_in": "r²SCAN", "starting_structure": "a calculated one from the Materials Project"}, "values": {"mean_charges_e": {"Sr": 1.58, "Ca": 1.59, "Ru": 1.82, "O": -1.25}, "charges_of_unlike_sites_e": {"O1": -1.36, "O2": -1.35, "O3": -1.35, "O4": -1.37, "O5": -1.14, "O6": -1.14}, "mean_basin_volumes_Å3": {"Sr": 15.7, "Ca": 12.1, "Ru": 10.3, "O": 13.3}}, "ground_state": {"method": "r²SCAN", "program": "our DFT code", "energy_above_hull_meV_per_atom": 37, "magnetic_order": "ferromagnetic", "kind_of_order_is_decided_in_this_method": false}, "notes_on_the_results": {"notes": ["The remaining notes are on the crystal's structure and ground state.", "The magnetic order is undecided, since the lowest states are too close to rank with confidence.", "The ground state leaves out spin–orbit coupling, which is strong on Ru, and can change or remove the moments, and with them the order and any gap."]}, "run_times": {"this_property": ["Our DFT code, r²SCAN single point with Bader charges (28 atoms, 240 k-points, spin-polarised): 2.4 min on 16 vCPUs (AMD EPYC)."]}}